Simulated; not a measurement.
{"material": "perovskite SrTiO₃ with 1 Y for Ti and 1 Ta for Ti in 4 formula units, in the lowest arrangement found, stress-free", "wanted": "its permittivity, soft modes and gap, as a capacitor's dielectric", "series": ["perovskite SrTiO₃ with n times 1 Y for Ti and 1 Ta for Ti, in the lowest arrangement found, stress-free: the share changes", "perovskite SrTiO₃ with 1 M for Ti and 1 Ta for Ti in 4 formula units, in the lowest arrangement found, stress-free: M changes", "perovskite SrTiO₃ with 1 Y for Ti and 1 M for Ti in 4 formula units, in the lowest arrangement found, stress-free: M changes", "perovskite SrTiO₃ with 1 Y for Ti in 4 formula units, made neutral, in the lowest arrangement found, stress-free: what makes it neutral changes"], "method": "Plane-wave PAW DFT in VASP 6.6.1 (a patched build, r10), at 0 K and without spin, in a neutral periodic cell, Sr₄Ti₂YTaO₁₂. It has a cutoff of 600 eV, mostly the GW potentials, a correction for Pulay stress, and 16 k-points, moved a quarter of a step off Γ. The learned potential PET-MAD relaxed all 3 distinct arrangements of the added and missing atoms. It then searched for distortions from 40 shaken starts, and PBEsol relaxed its lowest minimum. As the cell repeats, its added Y and Ta atoms form endless sheets of sites under 4 Å apart. Each functional relaxed the atoms and the lattice itself, and went on downhill wherever a vibration at Γ was unstable, alone or with a strain, whose stiffness was taken from the learned potential. So only distortions with this cell's period were tried. Force constants are by central differences: along all 57 directions in PBEsol, and along the soft and polar ones (13 in r²SCAN+rVV10 and 14 in the LDA) in the others, with PBEsol's between the rest. Optical permittivities and Born charges are by perturbation theory, which VASP doesn't have for meta-GGAs. So each permittivity that is labelled r²SCAN+rVV10 has that functional's structure and forces, but PBEsol's optical part and Born charges on that structure. For fields of 1 MV/cm, the atoms are relaxed at fixed strain under the field's forces on their zero-field Born charges, with the symmetry that the field leaves. Gaps are on a finer mesh through Γ. A hybrid's is for the r²SCAN+rVV10 structure, as PBEsol's gap there plus the hybrid's change from it on a coarse mesh. The dielectric-dependent hybrid is PBE0 with its share of exact exchange set to 1 over PBEsol's mean optical permittivity there.", "definitions": "Permittivities are relative and at fixed strain, for one domain with classical ions at 0 K, and have no part from moving walls, hopping defects or carriers. a, b and c are the conventional axes of the ideal perovskite structure, as this cell deforms them. Where it shears them, values along a, b and c are along the three perpendicular directions that lie nearest to them. A mean is a third of the trace. A numerical range is for every force constant being 0.1 eV/Å² stiffer or softer, and a permittivity is given as over a value where a direction that carries a dipole is too flat to resolve. The permittivity between two fields is the change in electric displacement over the change in field, each applied to the relaxed cell. An axis's soft mode is the lowest transverse vibration that gives at least a tenth of the ions' permittivity along it, or else the one that gives most. Where several give about a tenth, a slight change in the forces can change which that is. A negative frequency is an imaginary one. A polar distortion is one that allows a polarisation which the ions on their ideal sites wouldn't, and may be only a dopant's off-centring. Shifts are from the nearest ideal sites, less the anions' mean shift. Their polarisation has no part from the electrons, and includes that of the atoms that move around a dopant or vacancy, which isn't ferroelectricity. Space groups hold within 0.012 Å, and coordinations are Hoppe's effective ones. A cell's framework is the bonds of the cations on Ti's sites, up to 1.3 times each one's mean length. The cell counts as its phase while it keeps most of the ideal framework's bonds, gains few others, and keeps roughly its shape, so it may be tilted, distorted, or rebuilt around a dopant.", "known_errors": ["Against measurements, where the first method is judged by marks that were set beforehand. In these checks alone, a cell with any polar distortion counts as having a 1/ε of 0, since none of the measured crystals is ferroelectric.", "1/ε of titanates and KTaO₃ at room temperature, in r²SCAN+rVV10, PBEsol and the LDA: 5 values are off by a mean 46%, 61% and 32%, or with signs −43%, −61% and −12% (mark 20%). That misses. Scored again afterwards, with each polar cell's own permittivity: 5 values are off by a mean 36%, 42% and 32%, or with signs −33%, −41% and −12%.", "1/ε of rutile, titanates and BaZrO₃ under 50 K, in r²SCAN+rVV10, PBEsol and the LDA: 6 values are off by a mean 32%, 49% and 31%, or with signs −27%, −49% and −2.7% (mark 20%). That misses.", "1/ε between undoped oxides or their axes, in r²SCAN+rVV10, PBEsol and the LDA: 20 changes are off by 23%, 24% and 26% of their mean size (mark 50%); the sign is right in 20, 20 and 20 of 20 (mark 80%). That passes. Scored again afterwards, with each polar cell's own permittivity: 20 changes are off by 24%, 26% and 26% of their mean size; the sign is right in 20, 19 and 20 of 20.", "1/ε with doping or alloying, in rutile, perovskites and MgO, where Al in rutile has only a sign, in r²SCAN+rVV10, PBEsol and the LDA: 7 changes are off by 132%, 122% and 136% of their mean size (mark 50%); the sign is right in 8, 5 and 7 of 10 (mark 80%). That misses. Scored again afterwards, with each polar cell's own permittivity: 7 changes are off by 62%, 72% and 63% of their mean size; the sign is right in 8, 6 and 7 of 10.", "Whether a crystal, alloy or strained film is ferroelectric when cold, in r²SCAN+rVV10, PBEsol and the LDA: it's right in 17, 15 and 17 of 19 (mark 80%). That passes.", "SrTiO₃'s permittivity between ±1 MV/cm at room temperature, from a fit that is probably extrapolated, and which of two directions in rutile a field lowers more, in r²SCAN+rVV10, PBEsol and the LDA: 1 value is off by 39%, 54% and 17%, or with signs 39%, 54% and 17% (mark 30%); the sign is right in 1, 1 and 1 of 1 (mark 100%). That misses.", "Undoped oxides' soft modes at room temperature, in r²SCAN+rVV10, PBEsol and the LDA: 11 values are off by a mean 17%, 27% and 15%, or with signs −14%, −27% and −9% (mark 15%). That misses.", "Undoped oxides' lattice constants at room temperature, in r²SCAN+rVV10, PBEsol and the LDA: 12 values are off by a mean 0.2%, 0.3% and 1.2%, or with signs −0.2%, −0.3% and −1.2% (mark 0.5%). That passes.", "Undoped oxides' optical permittivity, which for the first method is PBEsol's on its structure, in r²SCAN+rVV10, PBEsol and the LDA: 7 values are off by a mean 15%, 16% and 15%, or with signs 15%, 16% and 15% (mark 10%). That misses.", "Undoped oxides' gaps, mostly optical ones, in HSE06, the dielectric-dependent hybrid, r²SCAN+rVV10, PBEsol and the LDA: 18 values are off by a mean 8%, 6%, 29%, 42% and 40%, or with signs −2.6%, 3.0%, −29%, −42% and −40% (mark 10%); 11 changes are off by 38%, 20%, 38%, 48% and 43% of their mean size (mark 50%); the sign is right in 10, 11, 10, 9 and 10 of 11 (mark 80%). That passes.", "Undoped SrTiO₃ is slightly ferroelectric here in r²SCAN+rVV10 and PBEsol, but not in the LDA, so a change that undoes this can raise its permittivity. The real crystal isn't polar even when cold, because of its ions' quantum motion, which is left out here.", "A ferroelectric cell's permittivity is that of one frozen domain. So a dopant or strain that makes it more polar can lower it here, and yet raise it at room temperature, by bringing the Curie point nearer. No such permittivity has a check against measurements.", "A finer k-mesh moved a soft mode's force constant by up to 0.1 eV/Å² in rutile, anatase and SrTiO₃, which is about 3% of a permittivity of 100, and 30% of one of 1,000. Equivalent axes can differ by as much. Four cases were repeated whole on finer meshes, which moved their gaps by under 1%.", "In the first 63 repeats in Quantum ESPRESSO, with other potentials, PBEsol's 1/ε differed by a median 3%. Soft crystals differed more: KTaO₃'s permittivity was about 330 here and 2,500 there, and BaO's 109 and 75.", "A doped cell is one arrangement, and not an average over them. So the arrangement, and the cell's shape, can decide the sign of a change, and of a trend with the share.", "The learned potential slightly favours polar forms. Of the first 135 cells that were searched again from another seed, two ended lower, by 1 and 4 meV per formula unit. "], "doubts": ["Some of these results are doubtful; see the notes after them."], "static_permittivity_along_a_b_c": {"r²SCAN+rVV10": [32.1, 33.5, 85.6], "PBEsol": [33.2, 33.6, 77.0], "LDA": [34.9, 36.2, 84.8]}, "mean_static_permittivity": {"r²SCAN+rVV10": 50.4, "PBEsol": 47.9, "LDA": 52.0}, "principal_static_permittivities": {"r²SCAN+rVV10": [28.7, 36.4, 86.1], "PBEsol": [29.6, 36.0, 78.3], "LDA": [30.5, 39.1, 86.4]}, "optical_permittivity_along_a_b_c": {"PBEsol on the r²SCAN+rVV10 structure": [4.91, 4.92, 5.06], "PBEsol": [4.89, 4.91, 5.03], "LDA": [5.0, 5.01, 5.13]}, "along c (the most polarisable axis in PBEsol)": {"static_permittivity's_numerical_range": {"r²SCAN+rVV10": [79.1, 94.4], "PBEsol": [70.7, 86.0], "LDA": [78.1, 93.8]}, "permittivity_between_fields_of_±1_MV_per_cm": {"r²SCAN+rVV10": 109, "PBEsol": 110, "LDA": 92.9}, "polarisation_gained_in_each_field_uC_per_cm2": {"r²SCAN+rVV10": [5.44, 13.66], "PBEsol": [5.37, 13.95], "LDA": [5.85, 10.43]}, "energy_stored_in_each_field_J_per_cm3": {"r²SCAN+rVV10": [2.49, 6.77], "PBEsol": [2.53, 8.08], "LDA": [2.72, 5.47]}}, "soft_mode_along_a_b_c_per_cm": {"r²SCAN+rVV10": [163, 90, 69], "PBEsol": [157, 88, 66], "LDA": [230, 86, 70]}, "its_share_of_the_ions'_permittivity": {"r²SCAN+rVV10": [0.13, 0.14, 0.34], "PBEsol": [0.12, 0.1, 0.24], "LDA": [0.22, 0.11, 0.37]}, "the_cell's_lowest_and_highest_optical_vibration_per_cm": {"PBEsol": [62, 818]}, "gap_eV": {"r²SCAN+rVV10": 3.14, "PBEsol": 2.81, "LDA": 2.61, "HSE06": 4.31, "dielectric-dependent hybrid": 4.6}, "dielectric-dependent_hybrid's_share_of_exact_exchange": 0.201, "space_group": {"r²SCAN+rVV10": "P1, with a polar distortion", "PBEsol": "P1, with a polar distortion", "LDA": "P1, with a polar distortion"}, "a_b_c_A": {"r²SCAN+rVV10": [4.02, 4.03, 4.012], "PBEsol": [4.017, 4.03, 3.997], "LDA": [3.969, 3.984, 3.967]}, "angles_deg": {"r²SCAN+rVV10": [90.0, 89.7, 90.1], "PBEsol": [89.9, 89.8, 90.1], "LDA": [90.0, 89.7, 90.0]}, "volume_per_formula_unit_A3": {"r²SCAN+rVV10": 64.99, "PBEsol": 64.7, "LDA": 62.73}, "mean_polar_shift_of_Ti_along_a_b_c_A": {"r²SCAN+rVV10": [-0.129, 0.137, 0.037], "PBEsol": [-0.136, 0.149, 0.046], "LDA": [-0.117, 0.129, 0.033]}, "polarisation_of_the_ions'_shifts_by_formal_charges_uC_per_cm2": {"r²SCAN+rVV10": 18.5, "PBEsol": 21.0, "LDA": 18.5}, "mean_angle_at_the_anions_that_join_octahedra_deg": {"r²SCAN+rVV10": 160.8, "PBEsol": 159.7, "LDA": 159.7}, "what_explains_them_in_r²SCAN+rVV10": {"by_element": {"Sr": {"mean_bond_A": 2.703, "shortest_bond_A": 2.504, "coordination": 9.1, "largest_shift_A": 0.2, "mean_PBEsol_born_charge_along_a_b_c_e": [2.51, 2.54, 2.58]}, "Ti": {"mean_bond_A": 1.932, "shortest_bond_A": 1.85, "coordination": 5.1, "largest_shift_A": 0.21, "mean_PBEsol_born_charge_along_a_b_c_e": [5.75, 5.75, 5.8]}, "Y": {"mean_bond_A": 2.201, "shortest_bond_A": 2.185, "coordination": 6.0, "largest_shift_A": 0.07, "mean_PBEsol_born_charge_along_a_b_c_e": [4.52, 4.51, 4.85]}, "Ta": {"mean_bond_A": 1.982, "shortest_bond_A": 1.952, "coordination": 5.9, "largest_shift_A": 0.07, "mean_PBEsol_born_charge_along_a_b_c_e": [6.68, 6.7, 7.53]}, "O": {"largest_shift_A": 0.58, "mean_PBEsol_born_charge_along_a_b_c_e": [-2.73, -2.74, -2.86]}}, "framework's_bonds": {"ideal": 24, "lost": 0, "new": 0}, "valence_edge": {"over_the_mean_potential_at_the_oxygen_cores_eV": 121.8, "elements'_shares": {"O": 0.96}}, "conduction_edge": {"over_the_mean_potential_at_the_oxygen_cores_eV": 124.95, "elements'_shares": {"Ti": 0.86, "O": 0.11}}}, "changes": {"from": "perovskite SrTiO₃, stress-free", "1000 over the mean static permittivity": {"r²SCAN+rVV10": 18.3, "PBEsol": 17.8, "LDA": 17.7, "methods_agree_on_the_sign": "yes"}, "the permittivity between fields of ±1 MV/cm along the most polarisable axis": {"r²SCAN+rVV10": -130.0, "PBEsol": -157.0, "LDA": -102.1, "methods_agree_on_the_sign": "yes"}, "the gap, in eV": {"r²SCAN+rVV10": 0.76, "PBEsol": 0.69, "LDA": 0.63, "HSE06": 0.82, "dielectric-dependent hybrid": 1.18, "methods_agree_on_the_sign": "yes"}}, "r²SCAN+rVV10_structure": {"cell_A": [[4.017, 4.027, 0.009], [4.022, -4.032, 0.009], [-0.018, -0.001, -8.023]], "fractional_positions": {"Sr": "0.9992 0.9780 0.5118; 0.0050 0.9876 0.9817; 0.5044 0.4832 0.5146; 0.4936 0.5020 0.9816", "Ti": "0.9999 0.4719 0.7504; 0.5016 0.9791 0.7438", "Y": "0.9989 0.4973 0.2496", "Ta": "0.4996 0.0000 0.2457", "O": "0.9575 0.5148 0.5207; 0.0426 0.5308 0.9802; 0.2511 0.2569 0.7379; 0.5388 0.0199 0.5047; 0.2003 0.1712 0.2677; 0.4636 0.9920 0.9990; 0.2581 0.7643 0.7274; 0.3277 0.7056 0.2765; 0.7554 0.2519 0.7743; 0.7389 0.7590 0.7648; 0.6659 0.3028 0.2316; 0.7978 0.8318 0.2359"}}, "notes_on_the_results": {"doubts": ["In r²SCAN+rVV10 and PBEsol a field of 1 MV/cm polarises it over 50% more than its static permittivity would, so it's probably driven into or near another form, and may not come back.", "In r²SCAN+rVV10, PBEsol and the LDA the cell is polar, so its permittivity may be a frozen ferroelectric's, and far from that at room temperature."]}, "run_times": ["a search with the learned potential PET-MAD (20 atoms): 84 s on 16 vCPUs (Intel Xeon).", "PBEsol relaxation in VASP, 2 runs (20 atoms): 162 to 226 s each on 16 vCPUs (AMD EPYC, Intel Xeon).", "PBEsol forces on displaced atoms in VASP, 7 runs (20 atoms): 666 to 1,596 s each on 16 vCPUs (AMD EPYC, Intel Xeon).", "r²SCAN+rVV10 relaxation in VASP (20 atoms): 876 s on 16 vCPUs (AMD EPYC).", "PBEsol permittivity and Born charges by perturbation theory in VASP, 2 runs (20 atoms): 509 to 720 s each on 16 vCPUs (AMD EPYC).", "r²SCAN+rVV10 forces on displaced atoms in VASP, 6 runs (20 atoms): 448 to 982 s each on 16 vCPUs (AMD EPYC, Intel Xeon).", "r²SCAN+rVV10 relaxation under constant forces in VASP, 4 runs (20 atoms): 356 to 1,307 s each on 16 vCPUs (AMD EPYC, Intel Xeon).", "r²SCAN+rVV10 levels on a fine mesh in VASP (20 atoms): 273 s on 16 vCPUs (Intel Xeon).", "PBEsol relaxation under constant forces in VASP, 2 runs (20 atoms): 288 to 325 s each on 16 vCPUs (AMD EPYC).", "PBEsol levels on a fine mesh in VASP, 2 runs (20 atoms): 139 to 235 s each on 16 vCPUs (AMD EPYC).", "LDA relaxation in VASP (20 atoms): 288 s on 16 vCPUs (AMD EPYC).", "LDA forces on displaced atoms in VASP, 4 runs (20 atoms): 113 to 556 s each on 16 vCPUs (AMD EPYC, Intel Xeon).", "LDA permittivity and Born charges by perturbation theory in VASP (20 atoms): 719 s on 16 vCPUs (AMD EPYC).", "LDA relaxation under constant forces in VASP, 2 runs (20 atoms): 205 to 333 s each on 16 vCPUs (AMD EPYC, Intel Xeon).", "LDA levels on a fine mesh in VASP (20 atoms): 162 s on 16 vCPUs (AMD EPYC).", "HSE06 single point in VASP (20 atoms): 870 s on 32 vCPUs (AMD EPYC).", "dielectric-dependent hybrid single point in VASP (20 atoms): 426 s on 32 vCPUs (Intel Xeon)."]}